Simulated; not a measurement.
{"formula": "LuMoO4", "space_group": "C2/c", "property": "barrier to an ion's migration", "of": {"ion": "Lu", "charge": 3, "mechanism": "vacancy", "path": "the easiest"}, "method": {"name": "r²SCAN+U (U = 2.7 eV on Mo) in a supercell, on paths from nudged elastic bands in the learned potential PET-OMat", "program": "The DFT code, with UPET 0.3.1 and ASE 3.30 for the paths", "known_error": ""}, "notes": ["The barrier is the least energy, above the lowest form of one isolated vacancy, at which the hops that were found join into an endless path. The energy to make the vacancy, its binding to other defects, and zero-point motion are left out.", "The potential's own figures and the size corrections come from structures that the learned potential PET-OMat relaxed and DFT didn't. The potential was trained on PBE, and has no notion of charge.", "Each energy has its own size correction, for the strain between the defect and its periodic copies, which the potential finds in a cell of 192 atoms. By a sum over point charges, the charge's interaction with its copies makes the barrier too high by about 1.0 eV divided by the static permittivity, which wasn't calculated.", "The search follows a limited number of forms and hops, and can miss a lower path.", "Fixed settings of the search for hops, unless a run says otherwise: BFGS relaxes the defect's forms to 0.015 eV/Å or for 150 steps, whichever comes first. Each hop is first relaxed halfway along, in up to 5 of the roomiest ways past the atoms in between. Only hops that may bear on a barrier, and a few more, get a band, by one of those ways. Another way gets one only if its middle lies below that band's top, so a lower way can be missed. A band starts with 5 to 9 images between its ends, and has springs of 1 eV/Å² and the improved tangent. FIRE moves it to 0.3 eV/Å or for 25 steps, and then, with its top image climbing and looser limits for the others, to 0.04 eV/Å or for 80 steps. A band that passes a resting place is split there. A top image that hasn't settled is then moved on its own, by BFGS. A hop is given up if its ends relax to other places, if over 0.12 eV/Å is left on its top image, or if an atom jumps over 2.2 Å between images. In a larger cell BFGS relaxes each form and saddle to 0.01 eV/Å or for 110 steps, with a saddle kept from moving along its unstable mode, or along its band if none is found. It counts as lost there if its fastest atom's distance to one of its 4 nearest neighbours changes by over 0.3 Å. Any band still running 120 minutes into the search is stopped, and so is any relaxation at 180 minutes.", "Fixed settings of the denser bands in PET-OMat: up to 12 hops that still have no saddle, and may decide the easiest path or the barrier that was asked for, get such bands from two starts, and keep the lower. Those have 7 to 35 images between their ends, whatever number the run has set, and springs of 5 eV/Å². FIRE moves them whole for up to 250 steps, and only then do their top images climb, by BFGS. They are given up 220 minutes into the search, and in this potential the search's other two limits on time are 180 minutes longer than usual.", "Fixed settings of DFT's correction of a hop: it takes up to 10 quasi-Newton steps, which start from the potential's force constants and move no atom over 0.2 Å. They end once the next is predicted to change the energy by under 0.02 eV, or 0.06 after the last that is allowed, and that change is added. A saddle whose first forces reach 0.15 eV/Å (rms) is also tested by a step off it, if any step is left.", "The remaining notes are on the crystal's structure and ground state.", "The gap in r²SCAN+U may be too narrow, but a U on Mo or W can also open a gap in a crystal that is really a metal.", "r²SCAN+U can choose the wrong magnetic order, or give one to a crystal that really has none.", "A U can give moments to a compound with one d electron that really has none, as it does the metal SrVO₃, and VO₂, whose ions really pair."], "caution": "Some of these results are doubtful; see the notes after them.", "values": {"barrier_eV": 3.21, "path_crosses_the_crystal": "along [101]", "hops_calculated_in_DFT": [{"between": "two Lu sites", "length_Å": 3.65, "direction": "along ⟨212⟩", "saddle_above_the_lowest_form_eV": 3.21}, {"between": "two Lu sites", "length_Å": 5.03, "direction": "along c", "saddle_above_the_lowest_form_eV": 3.63}, {"between": "two Lu sites", "length_Å": 3.8, "direction": "along ⟨012⟩", "saddle_above_the_lowest_form_eV": 4.26}], "neighbours_of_the_moving_ion": {"at_the_limiting_saddle": "4 O at 1.99 to 2.22 Å", "nearest_other_atom_there": "O at 2.62 Å", "nearest_O_there_had_they_not_moved": "1.31 to 2.36 Å", "nearest_O_when_it_is_on_its_lattice_site": "8 at 2.25 to 2.43 Å"}, "size_correction_in_the_barrier_eV": 0.23, "by_the_learned_potential_alone": {"barrier_eV": 3.11, "energies_along_the_limiting_hop_without_size_correction_eV": [0.07, 0.44, 1.59, 2.51, 2.88, 2.58, 1.3, 0.4, 0.02], "limiting_hop_bows_by_Å": 0.8}}, "structure": {"cell": {"a": 6.89, "b": 10.843, "c": 5.028, "beta": 131.41}, "sites": [["Lu", "4e", 0, 0.1317, 0.25], ["Mo", "4e", 0, 0.6018, 0.25], ["O", "8f", 0.1508, 0.2924, 0.6428], ["O", "8f", 0.2458, 0.4664, 0.2129]], "relaxed_in": "r²SCAN+U (U = 2.7 eV on Mo)", "starting_structure": "a calculated one from the Alexandria database"}, "ground_state": {"method": "r²SCAN+U", "program": "dft", "energy_above_hull_meV_per_atom": 0, "magnetic_order": "antiferromagnetic"}, "notes_on_the_results": {"notes": ["Those differ slightly, which adds to the error of any difference between the runs, and can by itself fail a check.", "The supercell has 96 atoms and repeats every 10.1 Å, with the crystal's lattice held. The vacancy is made by removing Lu³⁺, against a uniform background charge, so no polaron goes with it. A real vacancy may take a lower charge than that.", "The supercell's net moment is 0.0 μB with the vacancy at rest, and 2.0 at the saddle. Each was started from one pattern of spins, and other states of the spins or orbitals, which weren't searched, could shift the barrier.", "On the potential's vacancy and saddle, r²SCAN+U found forces of 1.13 eV/Å (rms). Relaxing them in r²SCAN+U moved atoms by up to 0.24 Å. That took 4 steps for the vacancy and 5 steps for the saddle.", "Of 4 candidate hops, the potential has a finished band for each. With no correction for the cell's size, it has the limiting hop's top at 2.88 eV. The lowest hop that this calculation left to the potential is one of 5.19 Å along [101], with its top at 4.38 eV.", "By the potential alone, on structures that it relaxed and with its size corrections, joining hops into one network in the ac plane takes 0.04 eV more than its own easiest path.", "Joining hops into one network in all three directions takes 4.26 eV, by a calculation that rests partly on structures which only the potential relaxed.", "The potential's own barrier is rough, as any over 3 eV is, since a potential learns few cells that are so squeezed. PET-OMat learned the oxides and fluorides of Mo with a Hubbard U. PET-OMat takes no spins as input, and learned mostly from parallel ones.", "In the supercell the potential has 2.88 eV for the saddle that limits its own easiest path, and on the same structures, with no atom moved, a second potential, MACE-MPA-0, has 2.77 eV.", "The remaining notes are on the crystal's structure and ground state.", "A U works against bonds between atoms of Mo or W, and favours moments in their place. In this crystal, atoms of Mo or W have moments, and their polyhedra share edges or faces. Not all such neighbours really bond. But if these do, their moments, their couplings and the gap may be false, and a form with shorter bonds may be more stable. An oxide may also seem much more stable than it is: of 36 with such moments, the U lowered the energy above the hull in 28, and by over 100 meV per atom in 11."]}, "run_times": {"this_property": ["The learned potential PET-OMat, relaxations and nudged elastic bands for a vacancy's hops, then single points of the smaller cell in MACE-MPA-0 (95 atoms, at least 4 paths, minima and saddles relaxed again with 191 atoms): 67 min on 16 vCPUs (AMD EPYC).", "The learned potential PET-OMat, finite-difference Hessian to precondition DFT's steps, 4 runs (95 atoms): 61 s to 2.3 min each on 4 vCPUs, summing to 6.5 min.", "r²SCAN+U single point, 4 runs (95 atoms, 1 k-point, spin-polarised, charged cell): 2.9 to 11 min each on 16 vCPUs (AMD EPYC), summing to 26 min.", "r²SCAN+U single point, 22 runs (95 atoms, 1 k-point, spin-polarised, charged cell): 23 s to 2.6 min each on 16 vCPUs (AMD EPYC), summing to 15 min.", "Together these used 29 vCPU-hours."]}}